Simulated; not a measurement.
{"series": "recombinative desorption, as the site changes (reaction: H* + H* → H₂(g); crystal: Si; face: (001)-2×1; cover of the other sites: none; a guest atom: with one Ga atom in the nearest like top site that isn't bonded to the site)", "what_changes": "the site", "about": "These values are gathered from the members' own records, and the series may have further members that aren't given here. A pair of members is compared in the methods that have both. The methods disagree on it if two put it in opposite orders, each by more than any stated margin, and it's otherwise too close to tell if one is within that margin. Signs are counted likewise. A percentage is null where the mean size is within the margin. Agreement between methods doesn't show that they're right.", "quantities": [{"quantity": "the barrier from the lowest earlier minimum on the surface to the saddle, in eV", "methods_and_checks": ["Plane-wave PAW DFT on slabs in the DFT code, with no zero-point terms. A learned potential proposed the structures, r²SCAN+rVV10 converged them, and any other method is a single point on those. This sort of step missed our check against measurements. Against 6 measured barriers to the desorption of H₂ from Si, Ge and diamond, and of HCl and HBr from Ge, with zero-point terms added and the lowest of our mechanisms for each, r²SCAN+rVV10 was off by 0.33 eV on average (15% of their mean size), and too high in 4. On the same structures the error was 0.34 eV (15%) in HSE06-D3(BJ), 0.43 eV (19%) in rev-vdW-DF2, 0.49 eV (21%) in RPBE. Of 8 differences over 0.3 eV between those cases, r²SCAN+rVV10 had the right sign in 8, and was off by 0.63 eV (39%) on average. Most of the references rest on desorption peaks with an assumed prefactor, and are uncertain by about 15%. The largest misses, on diamond, are each for one mechanism. RPBE has no dispersion term, so can put a state that dispersion binds, as it does a large adsorbed molecule, far too high. The methods' agreement is therefore also counted without it."], "members": [{"member": "at neighbouring atoms of two dimers in one row (Si–H and Si–H)", "note": "Its own record lists a doubt. In one of its states a bare dimer is flat, and the methods disagree on what that costs.", "r²SCAN+rVV10": 2.24, "HSE06-D3(BJ)": 2.21, "rev-vdW-DF2": 1.99, "RPBE": 2.04}, {"member": "at the two atoms of one dimer (Si–H and Si–H)", "r²SCAN+rVV10": 2.57, "HSE06-D3(BJ)": 2.53, "rev-vdW-DF2": 2.4, "RPBE": 2.41}], "agreement": {"margin": 0.03, "all methods but RPBE": {"on_each_member's_sign": {"agree": 2, "disagree": 0}, "on_each_pair's_order": {"agree": 1, "disagree": 0}}, "all methods": {"on_each_member's_sign": {"agree": 2, "disagree": 0}, "on_each_pair's_order": {"agree": 1, "disagree": 0}}, "HSE06-D3(BJ) against r²SCAN+rVV10": {"on_each_member's_sign": {"agree": 2, "disagree": 0}, "on_each_pair's_order": {"agree": 1, "disagree": 0}, "mean_difference": -0.035, "mean_absolute_difference_as_percent_of_the_mean_size": 1.5, "mean_absolute_difference_in_changes_between_members_as_percent_of_their_mean_size": 3.0}, "rev-vdW-DF2 against r²SCAN+rVV10": {"on_each_member's_sign": {"agree": 2, "disagree": 0}, "on_each_pair's_order": {"agree": 1, "disagree": 0}, "mean_difference": -0.21, "mean_absolute_difference_as_percent_of_the_mean_size": 8.7, "mean_absolute_difference_in_changes_between_members_as_percent_of_their_mean_size": 24.2}, "RPBE against r²SCAN+rVV10": {"on_each_member's_sign": {"agree": 2, "disagree": 0}, "on_each_pair's_order": {"agree": 1, "disagree": 0}, "mean_difference": -0.18, "mean_absolute_difference_as_percent_of_the_mean_size": 7.5, "mean_absolute_difference_in_changes_between_members_as_percent_of_their_mean_size": 12.1}}}, {"quantity": "the largest rise on the whole way from the reactants to the products, any desorption included, in eV", "methods_and_checks": ["Plane-wave PAW DFT on slabs in the DFT code, with no zero-point terms. A learned potential proposed the structures, r²SCAN+rVV10 converged them, and any other method is a single point on those. This sort of step missed our check against measurements. Against 6 measured barriers to the desorption of H₂ from Si, Ge and diamond, and of HCl and HBr from Ge, with zero-point terms added and the lowest of our mechanisms for each, r²SCAN+rVV10 was off by 0.33 eV on average (15% of their mean size), and too high in 4. On the same structures the error was 0.34 eV (15%) in HSE06-D3(BJ), 0.43 eV (19%) in rev-vdW-DF2, 0.49 eV (21%) in RPBE. Of 8 differences over 0.3 eV between those cases, r²SCAN+rVV10 had the right sign in 8, and was off by 0.63 eV (39%) on average. Most of the references rest on desorption peaks with an assumed prefactor, and are uncertain by about 15%. The largest misses, on diamond, are each for one mechanism. RPBE has no dispersion term, so can put a state that dispersion binds, as it does a large adsorbed molecule, far too high. The methods' agreement is therefore also counted without it."], "members": [{"member": "at neighbouring atoms of two dimers in one row (Si–H and Si–H)", "note": "Its own record lists a doubt. In one of its states a bare dimer is flat, and the methods disagree on what that costs.", "r²SCAN+rVV10": 2.24, "HSE06-D3(BJ)": 2.21, "rev-vdW-DF2": 1.99, "RPBE": 2.04}, {"member": "at the two atoms of one dimer (Si–H and Si–H)", "r²SCAN+rVV10": 2.57, "HSE06-D3(BJ)": 2.53, "rev-vdW-DF2": 2.4, "RPBE": 2.41}], "agreement": {"margin": 0.03, "all methods but RPBE": {"on_each_member's_sign": {"agree": 2, "disagree": 0}, "on_each_pair's_order": {"agree": 1, "disagree": 0}}, "all methods": {"on_each_member's_sign": {"agree": 2, "disagree": 0}, "on_each_pair's_order": {"agree": 1, "disagree": 0}}, "HSE06-D3(BJ) against r²SCAN+rVV10": {"on_each_member's_sign": {"agree": 2, "disagree": 0}, "on_each_pair's_order": {"agree": 1, "disagree": 0}, "mean_difference": -0.035, "mean_absolute_difference_as_percent_of_the_mean_size": 1.5, "mean_absolute_difference_in_changes_between_members_as_percent_of_their_mean_size": 3.0}, "rev-vdW-DF2 against r²SCAN+rVV10": {"on_each_member's_sign": {"agree": 2, "disagree": 0}, "on_each_pair's_order": {"agree": 1, "disagree": 0}, "mean_difference": -0.21, "mean_absolute_difference_as_percent_of_the_mean_size": 8.7, "mean_absolute_difference_in_changes_between_members_as_percent_of_their_mean_size": 24.2}, "RPBE against r²SCAN+rVV10": {"on_each_member's_sign": {"agree": 2, "disagree": 0}, "on_each_pair's_order": {"agree": 1, "disagree": 0}, "mean_difference": -0.18, "mean_absolute_difference_as_percent_of_the_mean_size": 7.5, "mean_absolute_difference_in_changes_between_members_as_percent_of_their_mean_size": 12.1}}}, {"quantity": "the reaction energy, in eV", "methods_and_checks": ["Plane-wave PAW DFT on slabs in the DFT code, with no zero-point terms. A learned potential proposed the structures, r²SCAN+rVV10 converged them, and any other method is a single point on those. This sort of step missed our check against measurements. Against 6 measured barriers to the desorption of H₂ from Si, Ge and diamond, and of HCl and HBr from Ge, with zero-point terms added and the lowest of our mechanisms for each, r²SCAN+rVV10 was off by 0.33 eV on average (15% of their mean size), and too high in 4. On the same structures the error was 0.34 eV (15%) in HSE06-D3(BJ), 0.43 eV (19%) in rev-vdW-DF2, 0.49 eV (21%) in RPBE. Of 8 differences over 0.3 eV between those cases, r²SCAN+rVV10 had the right sign in 8, and was off by 0.63 eV (39%) on average. Most of the references rest on desorption peaks with an assumed prefactor, and are uncertain by about 15%. The largest misses, on diamond, are each for one mechanism. RPBE has no dispersion term, so can put a state that dispersion binds, as it does a large adsorbed molecule, far too high. The methods' agreement is therefore also counted without it."], "members": [{"member": "at neighbouring atoms of two dimers in one row (Si–H and Si–H)", "note": "Its own record lists a doubt. In one of its states a bare dimer is flat, and the methods disagree on what that costs.", "r²SCAN+rVV10": 1.96, "HSE06-D3(BJ)": 1.88, "rev-vdW-DF2": 1.51, "RPBE": 1.38}, {"member": "at the two atoms of one dimer (Si–H and Si–H)", "r²SCAN+rVV10": 2.1, "HSE06-D3(BJ)": 2.06, "rev-vdW-DF2": 1.82, "RPBE": 1.69}], "agreement": {"margin": 0.03, "all methods but RPBE": {"on_each_member's_sign": {"agree": 2, "disagree": 0}, "on_each_pair's_order": {"agree": 1, "disagree": 0}}, "all methods": {"on_each_member's_sign": {"agree": 2, "disagree": 0}, "on_each_pair's_order": {"agree": 1, "disagree": 0}}, "HSE06-D3(BJ) against r²SCAN+rVV10": {"on_each_member's_sign": {"agree": 2, "disagree": 0}, "on_each_pair's_order": {"agree": 1, "disagree": 0}, "mean_difference": -0.06, "mean_absolute_difference_as_percent_of_the_mean_size": 3.0, "mean_absolute_difference_in_changes_between_members_as_percent_of_their_mean_size": 28.6}, "rev-vdW-DF2 against r²SCAN+rVV10": {"on_each_member's_sign": {"agree": 2, "disagree": 0}, "on_each_pair's_order": {"agree": 1, "disagree": 0}, "mean_difference": -0.365, "mean_absolute_difference_as_percent_of_the_mean_size": 18.0, "mean_absolute_difference_in_changes_between_members_as_percent_of_their_mean_size": 121.4}, "RPBE against r²SCAN+rVV10": {"on_each_member's_sign": {"agree": 2, "disagree": 0}, "on_each_pair's_order": {"agree": 1, "disagree": 0}, "mean_difference": -0.495, "mean_absolute_difference_as_percent_of_the_mean_size": 24.4, "mean_absolute_difference_in_changes_between_members_as_percent_of_their_mean_size": 121.4}}}]}